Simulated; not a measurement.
{"formula": "PbTe", "space_group": "Fm-3m", "property": "the elastic constants, and the bulk, shear and Young's moduli", "method": {"name": "small strains, starting from the crystal as relaxed in PBE+D3", "program": "our DFT code", "run_in": "PBE+D3", "as_run": ["Our DFT code strained the relaxed crystal, in PBE+D3."], "in_general": "The cell is strained slightly along each independent direction, its atoms are relaxed, and the elastic constants are read from the stresses, in the ground state's own method and magnetic order. The moduli are Hill's means for a dense polycrystal at 0 K. They say how a perfect crystal gives at first, and nothing of when it yields or breaks. Our DFT code, VASP or ABINIT gives the forces and stresses, and our own scripts fit the constants to them. Outside our DFT code they also relax the atoms, and they correct VASP's stress for its cutoff."}, "notes": ["Our DFT code strained the relaxed crystal, in PBE+D3."], "caution": "Some of these results are doubtful; see the notes after them.", "values": {"bulk_modulus_in_GPa": 43, "shear_modulus_in_GPa": 27, "Young's_modulus_in_GPa": 66}, "structure": {"cell": {"a": 6.47}, "sites": [["Pb", "4a", 0, 0, 0], ["Te", "4b", 0.5, 0.5, 0.5]], "relaxed_in": "PBE+D3", "starting_structure": "a measured one from the Crystallography Open Database"}, "notes_on_the_results": {"notes": ["Elastic constants in GPa (atoms relaxed under strains of about 1%): C₁₁ = 124, C₁₂ = 2.0, C₄₄ = 14.1.", "A polycrystal, by Hill's mean: bulk modulus 42.8 GPa, shear modulus 26.6 GPa, Young's modulus 66.2 GPa, Poisson's ratio 0.24. The crystal is so anisotropic that the mean is only a rough guide, since Reuss's and Voigt's bounds put the shear modulus between 20.4 and 32.9 GPa."]}, "run_times": {"this_calculation": ["Our DFT code, PBE+D3 relaxation in a fixed cell for the elastic constants, 2 runs (2 atoms, 9×9×9 k-mesh, 1 step): 3 s each on 4 vCPUs (Intel Xeon)."]}}